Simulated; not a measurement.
{"material": "amorphous Mg₂Ta₂O₇ on 4H-SiC", "family": "amorphous insulators on GaN and silicon carbide", "design": {"channel": "4H-SiC", "host": "Ta", "guest": "Mg", "share": 0.5, "nitrogen": 0}, "what": "one cell of amorphous Mg₂Ta₂O₇", "formula": "Mg20Ta20O70", "method": "Quenched from the melt with the learned potential PET-MAD, which also gave the vibrations, and relaxed with its cell in r²SCAN (our DFT code). The gap with vibrations is from one snapshot, so its difference from the gap at rest is noisy. A gap is at Γ. It passes over one filled level for every 20 anions, and up to as many empty ones that are spread over fewer than ten atoms. The optical permittivity is from r²SCAN in VASP.", "check_against_measurements": {"summary": "Barriers for holes were compared with 18 photoemission values from three groups, mostly of simple oxides on GaN. A change of insulator within one group's values was 0.63 eV off, against 1.03 eV for predicting no change, but among the metal oxides alone it was hardly better than predicting no change. Barriers for electrons failed the same check (1.6 eV off, no better than no change), and oxynitrides, the interface's own dipole and the other properties are unchecked.", "properties": {"barrier for holes": {"bar": "missed, with an error in a change of 0.63 eV, where 0.5 was allowed and predicting no change gives 1.03", "least_change_taken_as_resolved": "0.65 eV"}}, "failed": {"barrier for electrons": "an error in a change of 1.63 eV, against a bar of 0.50 and 1.60 for predicting no change"}}, "known_limit": "Against 12 measured cases on GaN and SiC, ten of this method's conduction edges were within about 0.8 eV, as often high as low. MgO's was about 3 eV too low, and that of an oxide of Al and Ti 1.5 eV too high. So a change in the barrier for electrons between insulators was no better than predicting none.", "caveats": ["By our own rule, a cell is partly crystallised if its cations' strongest Bragg peak is over half a perfect crystal's. Glassy ones have 0.15 to 0.4 of it, and some lie between.", "The hybrid's gaps of these glasses can miss those of real films by about 2 eV either way. Silica's is 9.9 eV against a measured 8.9 (Afanas'ev and Stesmans, 2000), and MgO's barriers on GaN are 2.3 eV for holes and 0.1 for electrons, against a measured 1.2 and 2.8 (Supardan and colleagues, 2019)."], "quench_ps": 14.1, "partly_crystallised": false, "density_g_cm3": 6.104, "optical_permittivity_zz": 3.459, "gap_ev": {"r2scan": 4.539, "hse06": 5.657, "dielectric_dependent_pbe0": 6.804, "dielectric_dependent_pbe0_with_vibrations": 6.489}, "cations": {"Mg": {"anions_around": 4.9, "median_bond_angstrom": 2.038}, "Ta": {"anions_around": 5.8, "median_bond_angstrom": 1.955}}, "largest_force_left_ev_angstrom": 0.041, "structure_from_learned_potential": {"lattice_angstrom": [[11.336, 0.0, 0.0], [0.0, 11.336, 0.0], [0.0, 0.0, 11.336]], "sites_fractional": [["Mg", 0.6823, 0.4941, 0.4069], ["O", 0.7576, 0.5203, 0.2479], ["O", 0.1646, 0.4372, 0.2372], ["Mg", 0.0017, 0.6541, 0.7709], ["O", 0.0599, 0.1137, 0.1354], ["O", 0.9743, 0.132, 0.8974], ["O", 0.8728, 0.9614, 0.72], ["Ta", 0.3409, 0.4224, 0.0564], ["O", 0.5489, 0.7906, 0.3313], ["O", 0.6662, 0.2385, 0.5616], ["O", 0.6083, 0.6787, 0.1181], ["O", 0.0574, 0.6381, 0.0749], ["O", 0.4712, 0.9135, 0.9906], ["O", 0.875, 0.8445, 0.2989], ["Ta", 0.8455, 0.9544, 0.4142], ["Mg", 0.2961, 0.9904, 0.658], ["Ta", 0.184, 0.0084, 0.1732], ["O", 0.3478, 0.0245, 0.1962], ["Mg", 0.8507, 0.6674, 0.2793], ["Ta", 0.1339, 0.7983, 0.4261], ["O", 0.6652, 0.4639, 0.7972], ["Mg", 0.4106, 0.068, 0.932], ["Mg", 0.1788, 0.8259, 0.84], ["O", 0.4016, 0.5678, 0.6298], ["Ta", 0.6168, 0.1878, 0.3967], ["O", 0.0844, 0.3202, 0.0346], ["O", 0.1225, 0.8682, 0.1014], ["O", 0.7498, 0.8831, 0.5226], ["O", 0.9912, 0.4989, 0.8491], ["Ta", 0.0427, 0.4837, 0.0026], ["Ta", 0.443, 0.4274, 0.5039], ["O", 0.2, 0.2261, 0.7835], ["O", 0.6189, 0.7456, 0.6532], ["O", 0.7568, 0.6501, 0.4456], ["Mg", 0.6276, 0.7632, 0.4817], ["Mg", 0.5584, 0.5932, 0.7222], ["O", 0.5227, 0.1761, 0.0019], ["Ta", 0.8997, 0.6176, 0.5349], ["O", 0.6371, 0.9566, 0.1374], ["O", 0.7106, 0.3264, 0.3454], ["O", 0.6225, 0.2423, 0.7742], ["Ta", 0.1309, 0.1098, 0.8695], ["Mg", 0.9868, 0.3972, 0.6864], ["O", 0.9706, 0.5829, 0.3877], ["O", 0.3761, 0.7551, 0.1872], ["Mg", 0.2188, 0.7045, 0.1252], ["Mg", 0.38, 0.1929, 0.2599], ["Ta", 0.6483, 0.1122, 0.0866], ["Ta", 0.4986, 0.6578, 0.2396], ["O", 0.8367, 0.7042, 0.0897], ["Mg", 0.8217, 0.1143, 0.7966], ["O", 0.1512, 0.7086, 0.2869], ["O", 0.8949, 0.4571, 0.0785], ["Ta", 0.2336, 0.5761, 0.6408], ["Ta", 0.2302, 0.2908, 0.6207], ["Mg", 0.0166, 0.9336, 0.6311], ["O", 0.416, 0.0874, 0.7542], ["Ta", 0.5503, 0.1298, 0.6671], ["O", 0.9577, 0.3118, 0.2517], ["O", 0.4677, 0.3038, 0.39], ["O", 0.7459, 0.0992, 0.9544], ["O", 0.2369, 0.0553, 0.9853], ["O", 0.2659, 0.4329, 0.4972], ["O", 0.6475, 0.0061, 0.708], ["O", 0.504, 0.6583, 0.8706], ["O", 0.197, 0.1726, 0.3034], ["O", 0.554, 0.1536, 0.2436], ["O", 0.9789, 0.0267, 0.4829], ["O", 0.2118, 0.6613, 0.4909], ["O", 0.7428, 0.0774, 0.3702], ["O", 0.4141, 0.5207, 0.1643], ["O", 0.0096, 0.7873, 0.8841], ["Ta", 0.9731, 0.7948, 0.0428], ["O", 0.6013, 0.4598, 0.5676], ["O", 0.5193, 0.0888, 0.5015], ["Ta", 0.1143, 0.2868, 0.2009], ["Ta", 0.7435, 0.8453, 0.7194], ["O", 0.1933, 0.9064, 0.5416], ["O", 0.7871, 0.1884, 0.1573], ["O", 0.7193, 0.8196, 0.875], ["O", 0.1454, 0.9427, 0.3223], ["O", 0.8535, 0.2837, 0.732], ["O", 0.2166, 0.5077, 0.9919], ["O", 0.3476, 0.8598, 0.7662], ["O", 0.5086, 0.5504, 0.3799], ["O", 0.8845, 0.9291, 0.058], ["O", 0.1356, 0.9824, 0.763], ["O", 0.077, 0.2974, 0.5728], ["Mg", 0.594, 0.3361, 0.9221], ["Mg", 0.7314, 0.5605, 0.0727], ["O", 0.8326, 0.467, 0.5887], ["O", 0.0401, 0.5576, 0.6184], ["O", 0.2082, 0.4356, 0.723], ["O", 0.8605, 0.7134, 0.6818], ["Mg", 0.4747, 0.9054, 0.1841], ["O", 0.4386, 0.3987, 0.9351], ["Mg", 0.1416, 0.5449, 0.3659], ["Mg", 0.7102, 0.8276, 0.0486], ["Ta", 0.7183, 0.3643, 0.6771], ["Mg", 0.1436, 0.0784, 0.4442], ["O", 0.4185, 0.308, 0.6202], ["O", 0.2727, 0.7494, 0.9648], ["O", 0.1754, 0.6888, 0.742], ["O", 0.989, 0.7864, 0.5085], ["Mg", 0.9029, 0.0993, 0.0529], ["O", 0.2538, 0.135, 0.5642], ["O", 0.3005, 0.277, 0.1287], ["Ta", 0.7985, 0.3593, 0.1949], ["Ta", 0.4156, 0.7887, 0.8971], ["O", 0.6837, 0.3816, 0.0701]]}, "structure_after_r2scan": {"lattice_angstrom": [[11.468, -0.154, 0.279], [-0.154, 11.113, -0.539], [0.279, -0.539, 11.188]], "sites_fractional": [["Mg", 0.6969, 0.4889, 0.4112], ["O", 0.7873, 0.5056, 0.2408], ["O", 0.1391, 0.437, 0.2152], ["Mg", 0.0043, 0.6564, 0.7888], ["O", 0.0514, 0.1226, 0.0861], ["O", 0.9652, 0.1653, 0.8851], ["O", 0.8628, 0.99, 0.7132], ["Ta", 0.3021, 0.4085, 0.0798], ["O", 0.5572, 0.7872, 0.3354], ["O", 0.6679, 0.2329, 0.559], ["O", 0.5921, 0.6281, 0.11], ["O", 0.989, 0.6158, 0.1188], ["O", 0.4941, 0.0056, 0.9317], ["O", 0.8956, 0.8201, 0.2604], ["Ta", 0.8659, 0.9337, 0.4023], ["Mg", 0.2851, 0.991, 0.6672], ["Ta", 0.187, 0.0228, 0.1755], ["O", 0.345, 0.0218, 0.2017], ["Mg", 0.9074, 0.6367, 0.2861], ["Ta", 0.1387, 0.8091, 0.4238], ["O", 0.6432, 0.4768, 0.8039], ["Mg", 0.3965, 0.1542, 0.9299], ["Mg", 0.1756, 0.8407, 0.8684], ["O", 0.3991, 0.5806, 0.6356], ["Ta", 0.6361, 0.1613, 0.3864], ["O", 0.1446, 0.3224, 0.0116], ["O", 0.1106, 0.8774, 0.1209], ["O", 0.7584, 0.879, 0.5081], ["O", 0.0019, 0.4992, 0.8699], ["Ta", 0.0521, 0.4858, 0.0203], ["Ta", 0.444, 0.4268, 0.4844], ["O", 0.2206, 0.2231, 0.8082], ["O", 0.6366, 0.7359, 0.6443], ["O", 0.7817, 0.6453, 0.4375], ["Mg", 0.6409, 0.7466, 0.472], ["Mg", 0.5514, 0.6051, 0.7219], ["O", 0.5185, 0.1994, 0.0592], ["Ta", 0.9108, 0.6132, 0.5372], ["O", 0.5922, 0.9039, 0.0915], ["O", 0.7026, 0.316, 0.3387], ["O", 0.6243, 0.2443, 0.7768], ["Ta", 0.121, 0.1362, 0.9105], ["Mg", 0.0095, 0.3895, 0.6906], ["O", 0.9981, 0.5547, 0.4001], ["O", 0.3848, 0.7571, 0.1993], ["Mg", 0.2329, 0.7249, 0.1223], ["Mg", 0.4242, 0.1934, 0.2232], ["Ta", 0.6209, 0.067, 0.0525], ["Ta", 0.4917, 0.6482, 0.243], ["O", 0.8052, 0.6996, 0.0345], ["Mg", 0.8198, 0.1507, 0.7884], ["O", 0.1632, 0.7002, 0.283], ["O", 0.9446, 0.3606, 0.0843], ["Ta", 0.2355, 0.5852, 0.6353], ["Ta", 0.2505, 0.2666, 0.6502], ["Mg", 0.0168, 0.95, 0.6529], ["O", 0.4095, 0.1137, 0.7405], ["Ta", 0.5553, 0.1219, 0.66], ["O", 0.9339, 0.2882, 0.2814], ["O", 0.4785, 0.2899, 0.3763], ["O", 0.7294, 0.0917, 0.9294], ["O", 0.2453, 0.0695, 0.9989], ["O", 0.2843, 0.455, 0.4624], ["O", 0.6304, 0.9906, 0.6974], ["O", 0.5189, 0.7129, 0.8777], ["O", 0.1313, 0.1613, 0.2915], ["O", 0.5618, 0.0869, 0.2488], ["O", 0.9758, 0.0246, 0.4889], ["O", 0.2109, 0.6735, 0.4967], ["O", 0.7683, 0.0615, 0.3636], ["O", 0.3804, 0.5108, 0.1944], ["O", 0.021, 0.777, 0.9238], ["Ta", 0.9355, 0.8013, 0.0725], ["O", 0.5966, 0.4592, 0.5669], ["O", 0.5313, 0.0728, 0.4905], ["Ta", 0.0739, 0.2799, 0.1918], ["Ta", 0.751, 0.8547, 0.7098], ["O", 0.1684, 0.899, 0.574], ["O", 0.7551, 0.1668, 0.1422], ["O", 0.7242, 0.8376, 0.8642], ["O", 0.1651, 0.9497, 0.3382], ["O", 0.8493, 0.3127, 0.7239], ["O", 0.2123, 0.5488, 0.0257], ["O", 0.3529, 0.8675, 0.7549], ["O", 0.5282, 0.5516, 0.3805], ["O", 0.8699, 0.9429, 0.0633], ["O", 0.1261, 0.9934, 0.7992], ["O", 0.0983, 0.2629, 0.5851], ["Mg", 0.5871, 0.3497, 0.9338], ["Mg", 0.7409, 0.551, 0.0848], ["O", 0.8174, 0.4756, 0.5785], ["O", 0.0343, 0.5539, 0.6321], ["O", 0.2048, 0.4357, 0.704], ["O", 0.8892, 0.7389, 0.6803], ["Mg", 0.4813, 0.9129, 0.2376], ["O", 0.4084, 0.357, 0.9565], ["Mg", 0.172, 0.5438, 0.3594], ["Mg", 0.6511, 0.7584, 0.9964], ["Ta", 0.7092, 0.3766, 0.6742], ["Mg", 0.1232, 0.1144, 0.4589], ["O", 0.408, 0.3223, 0.6121], ["O", 0.2972, 0.8118, 0.9828], ["O", 0.1812, 0.6926, 0.7583], ["O", 0.9785, 0.7872, 0.4658], ["Mg", 0.8784, 0.102, 0.0228], ["O", 0.2648, 0.118, 0.5546], ["O", 0.2893, 0.2684, 0.1618], ["Ta", 0.7964, 0.3335, 0.1863], ["Ta", 0.4285, 0.8493, 0.8904], ["O", 0.7106, 0.3791, 0.0517]]}, "run_times": ["r²SCAN and HSE06 on the channel's crystal in our DFT code (8 atoms): 8 s on 16 vCPUs (Intel Xeon).", "melt, quench and vibrations of the glass with PET-MAD, 6 runs (110 atoms): 1,496 to 3,610 s each on 4 vCPUs (AMD EPYC).", "r²SCAN relaxation of the glass in our DFT code, 6 runs (110 atoms): 138 to 618 s each on 16 vCPUs (AMD EPYC, Intel Xeon).", "levels of the glass in our DFT code, once with HSE06 and twice with dielectric-dependent PBE0, 6 runs (110 atoms): 251 to 332 s each on 16 vCPUs (AMD EPYC).", "melt and quench of the insulator on the channel with PET-MAD, 10 runs (279 atoms): 734 to 1,786 s each on 16 vCPUs (AMD EPYC, Intel Xeon).", "r²SCAN relaxation of the stack in our DFT code, 10 runs (375 atoms): 192 to 468 s each on 16 vCPUs (AMD EPYC, Intel Xeon)."]}